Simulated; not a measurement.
{"material": "amorphous SiO₂/largely crystalline HfO₂ with an oxide layer of 50% Ac and 50% Hg", "family": "dipole layers between amorphous silica and largely crystalline hafnia", "design": {"dopant": "Hg", "codopant": "Ac", "share": 50}, "added_cations_1e14_per_cm2": {"Ac": 3.63, "Hg": 3.63}, "method": "Learned potentials made this structure. NEP89 quenched the two films, and PET-MAD relaxed them, and then, with every mass set to 25 u, melted the middle of the stack at 5000 K, held it at 3200 K for 4.5 ps, cooled it to 1400 K in 9 ps and then to 100 K, and relaxed it. r²SCAN at 500 eV (PAW, Γ point, dipole correction) then relaxed it for up to 12 steps, towards 0.12 eV/Å. Atoms tagged 0 stayed where the potentials put them, and those tagged 2 moved as one body. The undoped stacks' and crystalline oxides' values were calculated beforehand in the DFT code, with the same PAW files. A threshold shift is the vacuum step of a blank, which is the same stack with a layer of HfO₂, less this stack's.", "check_against_measurements": "This method missed its check: for six elements, differences between mean shifts were 0.32 V off, where 0.25 was allowed and predicting no change gives 0.44. That supports a large change's direction, and not its size. The other quantities are unchecked. No measured shift was compared for Ac. No measured shift was compared for Hg.", "limits": "There is no silicon channel, gate metal or fixed charge, and the layer was put at the interface by hand. The potentials have no explicit long-range electrostatics. PET-MAD's energies favour large dipoles more than r²SCAN's do, so it probably exaggerates differences between layers. The slab's free faces can set its gap. The melt's height is fixed by an assumed volume for each oxide, which the added thickness mostly repeats.", "note": "This is one small glass. Its step scatters from glass to glass by 0.6 to 1.2 V, depending on the layer, so only the mean of many is a prediction. A state's shares are as the DFT code divides it among the atoms, and another division would give other shares.", "zero_of_the_shifts": "The blank only adds HfO₂ to HfO₂, which should shift nothing, yet its vacuum step lies 0.26 ± 0.05 V from that of the stack with no layer, for an unknown cause. So the zero of these shifts is unsure by about that much, and those from the blank were mostly more negative than the measured ones.", "r2SCAN": {"vacuum_step_hafnia_less_silica_eV": 0.39, "slab_gap_eV": 1.415, "highest_filled_state_shares": {"O": 0.95, "Si": 0.0, "Hf": 0.05, "Hg": 0.0, "Ac": 0.0}, "lowest_empty_state_shares": {"O": 0.49, "Si": 0.04, "Hf": 0.01, "Hg": 0.45, "Ac": 0.01}, "threshold_shift_V": -1.812, "largest_force_left_eV_per_angstrom": 1.395, "dopants": {"Ac": {"effective_coordination_number": 5.71, "oxygen_bond_angstrom": 2.534, "share_of_its_oxygens_on_Si": 0.41, "share_of_its_oxygens_on_Hf": 0.68}, "Hg": {"effective_coordination_number": 2.76, "oxygen_bond_angstrom": 2.147, "share_of_its_oxygens_on_Si": 0.7, "share_of_its_oxygens_on_Hf": 0.5}}, "Si_O_Si_bridges": 42, "oxygens_on_one_Si": 12, "O_O_bonds": 0}, "structure_from_the_learned_potentials": {"cell_angstrom": [10.5, 10.5, 30.0], "elements": "O O Si O O O O O O Si Si O Si Si Si O O O Si O O O Si O O O Si Si O O Si O O O Si O Si O O Si O O O O O Si O Si O Si Si O O Si Si Si O O O O O Si O O O O Si Si O O O O Hf Hf O Hf O O Hf O Hf O O Hf Hf O Hf O Hf O O O O O O Hf O O O O O Hf O Hf O O Hf Hf O O Hf O O O O O O O O O Hf O O O O Hf O O Hf Hf Hf O O Hf O Hf Hf O O O O O Hf O Hg Hg O Hg O O Ac O O O O Hg Ac Ac O O O Ac", "tags": "100001000111110101000100000111101001000111011101100111001001000100101010111212121111222121222211111122111121212122212122121122121111222222221122111111111111111111", "positions_angstrom": [[5.229, 4.361, 10.442], [2.27, 1.735, 8.68], [4.449, 5.534, 6.482], [8.019, 7.15, 5.49], [8.524, 3.012, 6.714], [0.197, 4.864, 10.891], [5.318, 6.712, 5.742], [0.569, 9.319, 8.93], [6.514, 10.289, 7.98], [3.058, 0.755, 9.875], [4.87, 7.23, 12.696], [5.863, 8.847, 10.047], [9.706, 1.881, 12.941], [2.017, 0.507, 12.838], [6.81, 8.898, 8.798], [8.546, 5.588, 13.622], [5.598, 1.404, 6.117], [8.356, 9.055, 9.435], [6.651, 0.181, 6.382], [6.735, 7.722, 7.688], [9.37, 0.597, 8.134], [4.584, 8.718, 12.106], [8.494, 4.187, 7.827], [1.124, 5.967, 8.606], [9.398, 8.479, 7.181], [2.342, 7.92, 7.459], [1.857, 1.486, 7.092], [9.427, 3.928, 10.534], [4.564, 0.637, 10.601], [5.859, 8.091, 17.328], [9.597, 3.179, 15.757], [7.057, 4.287, 8.527], [8.687, 7.314, 11.647], [2.818, 5.676, 6.388], [5.484, 4.293, 8.872], [3.769, 3.572, 12.47], [4.62, 2.615, 6.615], [8.17, 0.663, 5.945], [8.886, 5.684, 7.411], [7.14, 0.127, 13.725], [6.534, 10.333, 12.226], [0.35, 0.728, 12.882], [1.88, 10.378, 6.86], [6.147, 1.002, 14.682], [9.579, 2.606, 11.482], [1.393, 5.772, 10.196], [4.791, 5.529, 8.078], [3.897, 4.684, 11.343], [8.382, 1.087, 13.301], [1.972, 9.331, 8.094], [1.638, 6.504, 7.139], [1.355, 7.133, 11.015], [2.789, 1.323, 13.912], [7.894, 6.052, 12.182], [9.27, 1.555, 6.81], [6.573, 7.714, 6.068], [2.665, 4.776, 10.288], [0.367, 1.914, 6.533], [4.869, 4.063, 5.883], [6.369, 6.556, 12.582], [4.868, 2.918, 8.216], [9.285, 6.987, 6.528], [3.149, 9.836, 9.086], [8.127, 4.779, 11.098], [9.59, 3.572, 8.855], [6.321, 9.27, 5.595], [5.356, 9.834, 11.242], [9.541, 9.507, 8.437], [2.117, 0.76, 11.19], [3.066, 2.214, 6.295], [3.948, 6.191, 11.904], [0.346, 6.641, 6.137], [1.496, 4.533, 20.411], [9.893, 1.703, 18.809], [10.032, 0.638, 20.746], [3.105, 0.798, 22.973], [6.562, 0.605, 20.809], [8.355, 9.89, 22.494], [5.116, 9.897, 20.448], [6.604, 7.485, 24.507], [7.034, 3.743, 17.719], [0.247, 7.986, 14.248], [2.483, 3.641, 16.495], [8.471, 9.531, 20.272], [10.104, 6.046, 22.984], [3.101, 4.671, 24.458], [8.358, 3.381, 24.08], [0.222, 7.094, 17.057], [4.856, 8.632, 24.078], [1.893, 5.951, 14.618], [1.356, 7.162, 22.692], [4.853, 1.916, 22.687], [4.855, 7.164, 22.689], [3.103, 9.922, 24.441], [1.976, 8.359, 19.14], [0.143, 7.17, 19.16], [3.17, 0.334, 20.803], [5.597, 4.902, 18.571], [10.295, 8.644, 20.535], [6.533, 5.943, 20.794], [10.103, 7.484, 24.507], [3.105, 6.045, 22.984], [6.634, 8.62, 20.163], [1.513, 5.437, 16.678], [1.18, 0.513, 18.627], [8.474, 0.091, 18.577], [6.604, 6.048, 22.981], [2.344, 8.071, 14.719], [10.109, 2.231, 24.501], [1.47, 5.548, 18.666], [8.355, 8.635, 24.079], [4.587, 7.156, 19.389], [8.36, 4.64, 22.501], [1.359, 1.915, 22.682], [1.35, 9.887, 22.494], [0.803, 2.95, 19.482], [6.607, 9.927, 24.45], [2.933, 5.96, 20.976], [4.86, 9.888, 22.495], [10.11, 4.674, 24.458], [1.35, 9.973, 20.282], [3.105, 2.228, 24.507], [7.64, 5.743, 17.352], [4.29, 7.371, 14.205], [4.85, 4.638, 22.502], [4.854, 3.381, 24.082], [10.415, 5.866, 20.704], [6.605, 4.674, 24.452], [3.714, 8.21, 17.86], [6.682, 6.89, 18.855], [4.676, 5.235, 20.343], [8.631, 7.764, 18.883], [8.353, 7.164, 22.69], [10.107, 0.796, 22.974], [6.605, 2.234, 24.503], [1.355, 8.631, 24.079], [6.605, 0.799, 22.976], [3.107, 7.482, 24.51], [10.104, 9.925, 24.449], [8.356, 1.915, 22.688], [2.878, 9.175, 16.218], [8.34, 2.99, 18.896], [1.358, 3.38, 24.08], [1.355, 4.636, 22.499], [0.23, 5.474, 13.434], [2.903, 3.451, 14.4], [10.208, 4.672, 15.989], [5.784, 3.111, 14.832], [4.508, 10.129, 18.513], [3.42, 3.626, 19.959], [3.106, 2.02, 18.247], [3.23, 6.615, 16.664], [10.048, 2.906, 14.156], [10.15, 2.089, 16.799], [7.612, 9.394, 14.667], [4.882, 5.471, 15.571], [8.776, 7.113, 15.695], [10.43, 8.715, 11.988], [7.983, 3.237, 15.914], [5.678, 2.216, 17.454], [2.157, 9.401, 13.129], [6.558, 10.489, 16.998]]}, "structure_after_r2SCAN": {"cell_angstrom": [10.5, 10.5, 30.0], "elements": "O O Si O O O O O O Si Si O Si Si Si O O O Si O O O Si O O O Si Si O O Si O O O Si O Si O O Si O O O O O Si O Si O Si Si O O Si Si Si O O O O O Si O O O O Si Si O O O O Hf Hf O Hf O O Hf O Hf O O Hf Hf O Hf O Hf O O O O O O Hf O O O O O Hf O Hf O O Hf Hf O O Hf O O O O O O O O O Hf O O O O Hf O O Hf Hf Hf O O Hf O Hf Hf O O O O O Hf O Hg Hg O Hg O O Ac O O O O Hg Ac Ac O O O Ac", "tags": "100001000111110101000100000111101001000111011101100111001001000100101010111212121111222121222211111122111121212122212122121122121111222222221122111111111111111111", "positions_angstrom": [[5.182, 4.386, 10.427], [2.27, 1.735, 8.68], [4.449, 5.534, 6.482], [8.019, 7.15, 5.49], [8.524, 3.012, 6.714], [0.093, 4.92, 10.853], [5.318, 6.712, 5.742], [0.569, 9.319, 8.93], [6.514, 10.289, 7.98], [3.034, 0.779, 9.829], [4.79, 7.479, 12.46], [5.788, 8.87, 9.989], [9.61, 2.023, 12.866], [1.991, 0.698, 12.749], [6.81, 8.898, 8.798], [8.366, 5.701, 13.435], [5.598, 1.404, 6.117], [8.346, 9.079, 9.422], [6.651, 0.181, 6.382], [6.735, 7.722, 7.688], [9.37, 0.597, 8.134], [4.566, 9.031, 12.078], [8.494, 4.187, 7.827], [1.124, 5.967, 8.606], [9.398, 8.479, 7.181], [2.342, 7.92, 7.459], [1.857, 1.486, 7.092], [9.325, 4.004, 10.484], [4.561, 0.793, 10.477], [5.402, 8.472, 17.043], [9.207, 3.523, 15.467], [7.057, 4.287, 8.527], [8.66, 7.447, 11.466], [2.818, 5.676, 6.388], [5.484, 4.293, 8.872], [4.272, 4.257, 12.876], [4.62, 2.615, 6.615], [8.17, 0.663, 5.945], [8.886, 5.684, 7.411], [7.07, 0.191, 13.476], [6.665, 10.469, 11.911], [0.346, 0.978, 12.874], [1.88, 10.378, 6.86], [5.95, 1.041, 14.237], [9.389, 2.66, 11.382], [1.359, 5.772, 10.225], [4.791, 5.529, 8.078], [3.986, 4.928, 11.369], [8.348, 1.152, 13.283], [1.972, 9.331, 8.094], [1.638, 6.504, 7.139], [1.338, 7.169, 10.973], [3.029, 1.665, 13.441], [7.81, 6.233, 12.004], [9.27, 1.555, 6.81], [6.573, 7.714, 6.068], [2.556, 4.664, 10.584], [0.367, 1.914, 6.533], [4.869, 4.063, 5.883], [6.294, 6.804, 12.432], [4.868, 2.918, 8.216], [9.285, 6.987, 6.528], [3.149, 9.836, 9.086], [8.029, 4.915, 10.952], [9.59, 3.572, 8.855], [6.321, 9.27, 5.595], [5.37, 10.001, 11.094], [9.541, 9.507, 8.437], [2.03, 0.757, 11.076], [3.066, 2.214, 6.295], [4.002, 6.542, 11.433], [0.346, 6.641, 6.137], [1.046, 4.937, 20.146], [9.45, 2.118, 18.458], [9.549, 1.108, 20.473], [2.625, 1.26, 22.684], [6.043, 0.86, 20.503], [7.875, 10.352, 22.205], [4.645, 10.017, 20.184], [6.123, 7.947, 24.218], [6.426, 4.042, 17.208], [0.01, 8.246, 13.972], [2.19, 3.964, 16.436], [7.963, 10.196, 20.091], [9.624, 6.508, 22.695], [2.621, 5.134, 24.169], [7.878, 3.843, 23.792], [0.12, 7.528, 16.671], [4.376, 9.095, 23.789], [1.665, 6.118, 14.36], [0.876, 7.624, 22.403], [4.373, 2.379, 22.398], [4.375, 7.626, 22.4], [2.622, 10.384, 24.152], [1.512, 8.747, 18.913], [-0.318, 7.509, 18.789], [2.718, 0.645, 20.469], [5.316, 5.284, 18.412], [9.648, 9.058, 20.013], [6.079, 6.442, 20.544], [9.623, 7.946, 24.218], [2.625, 6.507, 22.695], [6.398, 8.994, 19.679], [1.185, 5.739, 16.433], [0.68, 0.869, 18.366], [8.085, 0.445, 18.249], [6.124, 6.51, 22.692], [1.963, 8.263, 14.638], [9.628, 2.694, 24.212], [1.064, 5.938, 18.396], [7.875, 9.098, 23.79], [4.201, 7.666, 19.206], [7.88, 5.102, 22.212], [0.879, 2.378, 22.393], [0.87, 10.35, 22.205], [0.327, 3.362, 19.177], [6.127, 10.39, 24.161], [2.47, 6.409, 20.683], [4.38, 10.351, 22.206], [9.629, 5.136, 24.17], [0.831, 10.328, 20.02], [2.625, 2.69, 24.218], [6.709, 5.972, 16.413], [4.02, 7.47, 13.904], [4.37, 5.1, 22.213], [4.374, 3.843, 23.794], [9.98, 6.294, 20.389], [6.125, 5.137, 24.163], [3.165, 8.598, 17.638], [6.265, 7.219, 18.584], [4.221, 5.656, 20.124], [8.252, 7.532, 18.093], [7.873, 7.627, 22.401], [9.627, 1.259, 22.685], [6.125, 2.697, 24.214], [0.875, 9.094, 23.79], [6.125, 1.261, 22.687], [2.627, 7.944, 24.221], [9.624, 10.388, 24.16], [7.876, 2.378, 22.399], [2.518, 9.572, 15.99], [7.764, 3.247, 18.3], [0.877, 3.843, 23.791], [0.875, 5.099, 22.21], [-0.001, 5.658, 13.239], [2.866, 3.668, 14.557], [9.792, 4.997, 15.842], [5.767, 3.142, 13.939], [4.1, 10.472, 18.279], [2.986, 4.059, 19.741], [2.712, 2.262, 18.172], [2.836, 7.011, 16.396], [9.827, 3.204, 13.951], [9.722, 2.392, 16.464], [7.373, 9.464, 14.47], [5.103, 6.583, 15.427], [8.567, 7.488, 15.438], [10.411, 8.949, 11.696], [7.548, 3.482, 15.431], [5.105, 2.643, 16.799], [2.069, 9.599, 13.072], [6.111, 10.788, 16.717]]}, "run_times": ["melt and quench of 2 cells with the learned potential PET-MAD, 64 runs (162 atoms): 2,187 to 12,971 s each on 4 vCPUs (AMD EPYC, Intel Xeon).", "r²SCAN relaxation, 117 runs (162 atoms): 395 to 4,771 s each on 16 vCPUs (AMD EPYC, Intel Xeon).", "HSE06 single point (162 atoms): 1,364 s on 16 vCPUs (AMD EPYC)."]}